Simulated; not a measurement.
{"formula": "YScGaGe", "space_group": "Amm2", "property": "relaxed structure and formation energy", "method": {"name": "r²SCAN", "program": "dft", "known_error": "On alloys and other crystals with few anions or none in our tests, it missed measured formation enthalpies by 0.05 eV per atom and volumes by 1.5% on average. Its competing phases and elements may have used any of our builds. Put on one zero, their energies agreed within 0.13 meV per atom in nine of ten, but about one magnetic run in fifty ended in another state."}, "notes": ["A learned potential took the relaxation's first steps, and DFT finished it. No distortion of lower symmetry was looked for, except any that an order of spins or orbitals brings, so the crystal may be unstable against one.", "The hull is built from a list of measured and predicted phases of these elements, in the same method. Most of those were relaxed by a learned potential and then loosely by DFT, which in a few left the potential's cell as it was.", "In our tests the cohesive energies of 22 transition metals missed by 0.4 eV per atom on average, and a compound carries its elements' errors in proportion.", "The states at the Fermi level are averaged over about 0.1 eV.", "Our list of phases has no other structure of this formula, so none was compared."], "caution": "Some of these results are doubtful; see the notes after them.", "structure": {"cell": {"a": 3.903, "b": 4.187, "c": 10.476}, "sites": [["Y", "2a", 0, 0, 0], ["Sc", "2b", 0.5, 0, 0.2785], ["Ga", "2b", 0.5, 0, 0.563], ["Ge", "2a", 0, 0, 0.722]], "relaxed_in": "r²SCAN", "before_relaxation": {"source": "a calculated one from the Alexandria database", "space_group": "Amm2", "cell": {"a": 3.926, "b": 4.199, "c": 10.504}, "sites": [["Y", "2a", 0, 0, 0], ["Sc", "2b", 0.5, 0, 0.2776], ["Ga", "2b", 0.5, 0, 0.5607], ["Ge", "2a", 0, 0, 0.723]]}}, "values": {"formation_energy_eV_per_atom": -0.844, "energy_above_hull_meV_per_atom": 53, "cohesive_energy_eV_per_atom": 4.56, "band_gap_eV": 0.0, "states_at_fermi_level_per_eV_per_atom": 0.4, "unenhanced_sommerfeld_coefficient_mJ_per_K2_per_mol_of_atoms": 0.94, "density_g_per_cm3": 5.36, "volume_Å3_per_atom": 21.4, "magnetic_order": "antiferromagnetic", "kind_of_order_is_decided_in_this_method": true, "net_moment_μB_per_formula_unit": 0.0, "dimensions_of_bonding": 3, "is_polar": true, "nearest_neighbours_Å": {"Ga–Ge": 2.57, "Y–Ge": 2.91, "Sc–Ge": 2.92}, "neighbours": {"Y": "3 Ge (1 at 2.91 and 2 at 3.13 Å), 4 Ga at 2.94 Å and 6 Sc (2 at 3.51 and 4 at 3.68 Å)", "Sc": "4 Ge at 2.92 Å, 3 Ga (1 at 2.98 and 2 at 3.08 Å) and 6 Y (2 at 3.51 and 4 at 3.68 Å)", "Ga": "2 Ge at 2.57 Å (99° apart), 4 Y at 2.94 Å and 3 Sc (1 at 2.98 and 2 at 3.08 Å)", "Ge": "2 Ga at 2.57 Å (99° apart), 3 Y (1 at 2.91 and 2 at 3.13 Å) and 4 Sc at 2.92 Å"}, "shortest_distances_of_other_pairs_Å": {"Y–Y": 3.9, "Sc–Sc": 3.9, "Ga–Ga": 3.9, "Ge–Ge": 3.9}, "lowest_mixture_of_other_formulas": [{"formula": "Y2Sc3Ge4", "space_group": "P2_1/c", "share_of_atoms": 0.562, "formation_energy_eV_per_atom": -1.011, "structure_is_by_analogy": true}, {"formula": "YGa2", "space_group": "P6/mmm", "share_of_atoms": 0.25, "formation_energy_eV_per_atom": -0.773, "structure_is_from": "the Materials Project"}, {"formula": "Y2Sc3Ga4", "space_group": "P2_1/c", "share_of_atoms": 0.188, "formation_energy_eV_per_atom": -0.721, "structure_is_from": "Alexandria"}], "energy_above_that_mixture_meV_per_atom": 53}, "notes_on_the_results": {"notes": ["The formation energy is relative to hcp Y (ferromagnetic in r²SCAN, unlike the real metal; the moments lower that metal by about 40 meV per Y atom), hcp Sc (ferromagnetic in r²SCAN, unlike the real metal; the moments lower that metal by about 40 meV per Sc atom), α-Ga and diamond Ge.", "Only some starts reach its moments, and DFT often gives such a metal moments that the real one lacks, so this one's may not be real."]}, "run_times": {"relaxation_and_ground_state": ["The learned potential PET-MAD, first guess at the structure, which DFT may not use (4 atoms): 13 s on 4 vCPUs (AMD EPYC).", "r²SCAN single point, 13 runs: from 7 s (4 atoms, 400 k-points, light settings) to 39 s (8 atoms, 288 k-points, spin-polarised, light settings) on 4 vCPUs (AMD EPYC), summing to 4.0 min.", "r²SCAN single point, 2 runs (8 atoms, spin-polarised): 20 s (240 k-points, light settings) and 45 s (1,248 k-points) on 16 vCPUs (AMD EPYC).", "r²SCAN relaxation (4 atoms, 448 k-points, 5 steps): 18 s on 4 vCPUs (AMD EPYC).", "r²SCAN relaxation, 3 runs (5 steps): from 21 s (8 atoms, 240 k-points, spin-polarised) to 72 s (4 atoms, 2,496 k-points, spin-polarised) on 16 vCPUs (AMD EPYC), summing to 1.9 min.", "r²SCAN single point with band energies (8 atoms, 1,248 k-points, bands at 243 k-points, spin-polarised): 45 s on 16 vCPUs (AMD EPYC).", "Together these used 78 vCPU-minutes."]}}